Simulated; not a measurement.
{"formula": "Sr4Mg3Rh2", "space_group": "C2/m", "property": "Bader charges", "method": {"name": "r²SCAN, with Bader's analysis of the density", "program": "our DFT code", "known_error": "In our tests on over 100 crystals, our DFT code's and VASP's mean charges of an element differed by 0.01 e in the median, and by about 0.3 e at most, in perchlorates, where our DFT code's match a calculation with all the electrons."}, "notes": ["Sites are numbered by element in the order of the structure's list, and are given only where an element's atoms differ by 0.05 e or more.", "A Bader charge is not an oxidation state: in a salt it's usually smaller, and in an alloy it also counts how the atoms share the space.", "Our own script averages the atoms' charges, and gives any maximum of the density on a bond between two like atoms of a non-metal or metalloid to those atoms.", "Electrons between the atoms, as in an electride, count as an atom's unless the density has a maximum there."], "values": {"mean_charges_e": {"Sr": 1.08, "Mg": 0.57, "Rh": -3.01}, "charges_of_unlike_sites_e": {"Mg1": 1.2, "Mg2": 0.26}, "mean_basin_volumes_Å3": {"Sr": 27.7, "Mg": 23.0, "Rh": 47.6}}, "structure": {"cell": {"a": 17.291, "b": 4.243, "c": 8.004, "beta": 110.64}, "sites": [["Sr", "4i", 0.2259, 0, 0.1783], ["Sr", "4i", 0.4243, 0, 0.6436], ["Mg", "2a", 0, 0, 0], ["Mg", "4i", 0.0946, 0, 0.7498], ["Rh", "4i", 0.4089, 0, 0.0489]], "relaxed_in": "r²SCAN", "starting_structure": "a calculated one from the Alexandria database"}, "ground_state": {"method": "r²SCAN", "program": "our DFT code", "energy_above_hull_meV_per_atom": 47, "magnetic_order": "none"}, "run_times": {"this_property": ["Our DFT code, r²SCAN single point with Bader charges (9 atoms, 405 k-points): 15 s on 16 vCPUs (AMD EPYC)."]}}